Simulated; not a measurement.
{"material": "amorphous Si₅₂Sr₄₀Mg₈ oxide", "family": "silicate glasses and oxynitrides", "design": {"base": "Si", "second": "Mg", "second_percent": 8, "third": "Sr", "third_percent": 40, "fourth": null, "fourth_percent": 0, "nitrogen": 0}, "nominal_atomic_percent": {"Mg": 3.17, "O": 60.32, "Si": 20.63, "Sr": 15.87}, "method": "One cell of this glass, which learned potentials quenched from the melt and DFT then relaxed. One cell's values scatter about the glass's. Springs kept the hot anions from pairing. So fast a quench leaves more disorder than a real glass has, and the composition may really crystallise or unmix. VASP then calculated the cells in r²SCAN+rVV10 at one k-point, without spin. A cell counts as relaxed if no force is over 0.15 eV/Å. A learned potential proposes how the ions follow a strain or a field, and directions in which it slides are pinned. That can leave one cell's modulus a fifth too high. The moduli are Voigt's averages, an upper bound. Neighbours are counted within 1.32 times the cation's usual distance to its three nearest anions, and their means are over the cations. The mean bond length averages each kind of bond's median. The formation energy is from the elements' crystals and molecules, whose runs had their own cutoff and k-meshes, with no correction. The electrons' responses are plain r²SCAN's. The spectrum is of independent electrons on a finer mesh, with the empty bands raised by HSE06's shift. Tauc's line is fitted where α is 30,000 to 200,000 per cm, and no gap is given where it ends well below the cells' lowest transitions. The index is at 633 nm, from ε∞ in a finite field, with that spectrum's dispersion.", "check_against_measurements": {"summary": "Against measurements on dense films and bulk glasses of oxides and oxynitrides, this method's mean error, and its root-mean-square error in a change, were: density 1% low and 5% (45 cases); Young's modulus 18% low and 21% (29 cases); index 1% high and 3% (34 cases); dielectric constant κ 3% low and 37% (76 cases); Tauc gap 13% low and 23% (31 cases, and 1 with no value). Over amorphous materials of all sorts, they were 1% high and 2% for 50 bond lengths, and 1% high and 13% for 53 coordination numbers. No formation energy or thermal conductivity was compared.", "properties": {"density": {"bar": "met", "least_change_taken_as_resolved": "12%"}, "Young's modulus": {"bar": "missed, with an error in a change of 21% (23% among films), against a bar of 11% and 64% for predicting no change", "least_change_taken_as_resolved": "26%"}, "refractive index": {"bar": "missed, with an error in a change of 4.1% among films, against a bar of 3.5% and 19% for predicting no change", "least_change_taken_as_resolved": "7%"}, "dielectric constant κ": {"bar": "missed, with an error in a change of 37% (45% among films), against a bar of 15% and 90% for predicting no change", "least_change_taken_as_resolved": "57%"}, "Tauc gap": {"bar": "missed, with an error in a change of 23%, against a bar of 9% and 39% for predicting no change", "least_change_taken_as_resolved": "26%"}, "mean bond length": {"bar": "missed, with an error in a change of 2.7% among films, against a bar of 2% and 22% for predicting no change", "least_change_taken_as_resolved": "4%"}, "mean coordination number": {"bar": "missed, with an error in a change of 13% (15% among films), against a bar of 10% and 69% for predicting no change", "least_change_taken_as_resolved": "17%"}}}, "atoms_in_the_cell": {"Mg": 4, "O": 62, "Si": 21, "Sr": 16}, "density_g_per_cm3": 3.418, "youngs_modulus_gpa": 62.572, "mean_coordination": 5.268, "mean_bond_length_angstrom": 2.176, "formation_energy_ev_per_atom": -3.156, "static_dielectric_constant": 8.489, "refractive_index": 1.621, "tauc_gap_ev": 5.742, "bulk_modulus_gpa": 51.754, "shear_modulus_gpa": 24.094, "electronic_dielectric_constant": 2.586, "hse06_gap_between_levels_at_gamma_ev": 5.178, "failures": [], "structure_from_the_learned_potential": {"cubic_cell_side_angstrom": 11.521, "positions_angstrom": {"Mg": [[0.921, 1.658, 2.98], [6.325, 9.799, 0.83], [9.749, 1.137, 9.547], [1.126, 2.129, 11.247]], "O": [[0.881, 8.771, 2.226], [11.462, 3.839, 3.131], [7.357, 7.895, 7.34], [6.986, 11.238, 6.963], [7.054, 1.628, 3.51], [6.684, 10.836, 2.406], [2.7, 1.939, 0.913], [10.629, 1.07, 3.888], [4.492, 6.404, 6.274], [6.496, 11.359, 10.9], [4.694, 8.431, 4.438], [9.237, 6.312, 0.216], [2.47, 7.408, 11.361], [1.053, 10.679, 8.09], [4.756, 8.958, 11.494], [3.64, 5.941, 3.907], [8.295, 1.909, 5.912], [0.199, 11.155, 5.8], [1.936, 2.964, 9.579], [10.957, 2.536, 9.802], [2.949, 8.508, 6.978], [5.306, 11.393, 4.66], [1.543, 0.386, 10.375], [2.694, 2.528, 3.503], [1.433, 4.133, 5.779], [4.496, 3.626, 1.838], [1.604, 11.276, 2.971], [10.502, 9.844, 3.743], [6.176, 2.286, 0.401], [2.564, 10.002, 0.824], [0.303, 9.52, 10.259], [9.87, 8.764, 0.179], [4.652, 1.024, 2.342], [6.496, 4.989, 0.696], [5.959, 3.007, 5.53], [5.672, 1.858, 9.427], [9.308, 0.437, 7.869], [4.146, 6.788, 8.861], [8.003, 7.799, 9.899], [9.769, 8.539, 8.172], [8.239, 3.92, 4.369], [4.381, 3.509, 7.871], [6.632, 4.412, 9.1], [2.862, 9.693, 9.861], [10.645, 7.147, 3.035], [4.604, 3.979, 10.651], [0.211, 4.309, 8.098], [9.431, 3.719, 1.339], [11.425, 2.066, 1.275], [0.424, 4.588, 0.555], [9.064, 10.997, 5.404], [6.353, 6.412, 4.429], [2.664, 0.45, 6.425], [8.87, 5.864, 8.234], [11.427, 10.774, 0.991], [0.534, 1.747, 7.477], [9.61, 11.12, 10.666], [0.903, 8.315, 4.735], [11.313, 6.061, 6.123], [2.05, 6.106, 7.57], [8.218, 1.92, 10.404], [7.356, 8.153, 0.827]], "Si": [[0.602, 2.843, 8.722], [11.39, 8.479, 3.53], [6.733, 1.423, 10.642], [3.588, 2.294, 2.203], [8.387, 0.418, 6.579], [5.883, 0.419, 3.268], [3.165, 8.838, 11.278], [0.874, 5.171, 6.863], [4.787, 6.837, 4.599], [5.311, 3.515, 9.15], [5.486, 3.778, 0.565], [11.043, 3.659, 1.555], [3.491, 7.086, 7.423], [7.322, 2.675, 4.773], [1.271, 10.294, 1.78], [8.621, 7.43, 8.266], [8.606, 7.739, 11.449], [10.527, 11.187, 4.67], [10.662, 10.102, 11.247], [1.465, 10.512, 9.647], [1.175, 0.334, 6.941]], "Sr": [[4.95, 1.113, 6.837], [7.921, 10.15, 8.969], [5.767, 6.753, 10.584], [9.054, 1.289, 1.678], [2.94, 9.945, 4.863], [3.9, 0.347, 11.178], [2.503, 5.259, 9.984], [6.848, 5.411, 6.735], [1.211, 5.804, 3.893], [10.48, 3.321, 5.27], [8.916, 4.365, 10.272], [3.74, 3.921, 5.322], [6.821, 9.266, 5.187], [8.075, 5.62, 2.538], [0.371, 8.322, 7.08], [0.086, 6.969, 0.67]]}}, "structure_relaxed_by_dft": {"cubic_cell_side_angstrom": 11.439, "positions_angstrom": {"Mg": [[0.893, 1.652, 2.953], [6.286, 9.72, 0.85], [9.692, 1.107, 9.466], [1.1, 2.137, 11.169]], "O": [[0.87, 8.673, 2.159], [11.393, 3.787, 3.103], [7.381, 7.848, 7.289], [6.92, 11.132, 6.933], [6.991, 1.681, 3.485], [6.709, 10.804, 2.382], [2.659, 1.961, 0.929], [10.519, 1.063, 3.842], [4.484, 6.396, 6.197], [6.433, 11.252, 10.82], [4.653, 8.393, 4.325], [9.191, 6.239, 0.228], [2.465, 7.339, 11.226], [1.015, 10.638, 8.031], [4.751, 8.885, 11.392], [3.655, 5.865, 3.844], [8.239, 1.88, 5.887], [0.187, 11.052, 5.732], [1.945, 2.894, 9.493], [10.864, 2.54, 9.724], [2.94, 8.506, 6.905], [5.297, 11.323, 4.643], [1.507, 0.383, 10.33], [2.66, 2.493, 3.532], [1.389, 4.136, 5.725], [4.488, 3.595, 1.894], [1.593, 11.19, 2.954], [10.412, 9.75, 3.67], [6.131, 2.244, 0.414], [2.56, 9.927, 0.801], [0.311, 9.421, 10.2], [9.788, 8.691, 0.221], [4.606, 0.992, 2.328], [6.496, 4.939, 0.728], [5.911, 3.006, 5.55], [5.581, 1.84, 9.364], [9.273, 0.365, 7.804], [4.147, 6.77, 8.781], [7.92, 7.71, 9.86], [9.774, 8.447, 8.239], [8.179, 3.954, 4.424], [4.271, 3.554, 7.866], [6.584, 4.375, 9.044], [2.863, 9.643, 9.755], [10.537, 7.055, 2.978], [4.572, 3.968, 10.625], [0.262, 4.348, 8.091], [9.32, 3.666, 1.357], [11.309, 2.017, 1.249], [0.399, 4.521, 0.516], [8.968, 10.882, 5.335], [6.364, 6.43, 4.385], [2.63, 0.502, 6.369], [8.85, 5.781, 8.203], [11.336, 10.708, 0.991], [0.469, 1.777, 7.374], [9.515, 11.025, 10.594], [0.915, 8.233, 4.654], [11.172, 6.055, 6.08], [2.048, 6.122, 7.468], [8.149, 1.886, 10.289], [7.295, 8.061, 0.886]], "Si": [[0.595, 2.841, 8.65], [11.301, 8.384, 3.463], [6.67, 1.396, 10.555], [3.552, 2.276, 2.227], [8.325, 0.379, 6.533], [5.864, 0.436, 3.249], [3.162, 8.774, 11.164], [0.847, 5.192, 6.804], [4.777, 6.802, 4.522], [5.247, 3.507, 9.112], [5.466, 3.745, 0.613], [10.935, 3.608, 1.537], [3.49, 7.08, 7.347], [7.269, 2.684, 4.775], [1.263, 10.212, 1.756], [8.608, 7.351, 8.253], [8.536, 7.66, 11.405], [10.431, 11.088, 4.602], [10.576, 10.016, 11.176], [1.445, 10.44, 9.579], [1.135, 0.358, 6.869]], "Sr": [[4.923, 1.106, 6.826], [7.819, 10.047, 8.924], [5.707, 6.674, 10.563], [8.95, 1.221, 1.645], [2.946, 9.934, 4.795], [3.861, 0.374, 11.123], [2.494, 5.201, 9.837], [6.849, 5.381, 6.679], [1.245, 5.746, 3.802], [10.408, 3.313, 5.245], [8.85, 4.306, 10.235], [3.698, 3.896, 5.334], [6.784, 9.172, 5.138], [8.086, 5.619, 2.552], [0.367, 8.319, 6.984], [0.098, 6.9, 0.575]]}}, "run_times": ["melt and quench on the learned potential PET-MAD-S 1.6 (with VASP's single points, to correct its pressure), 6 runs (98 to 103 atoms): 3,276 to 8,802 s each on 4 vCPUs (AMD EPYC, Intel Xeon).", "r²SCAN+rVV10 relaxation in VASP, 6 runs (98 to 103 atoms): 532 to 1,218 s each on 16 vCPUs (AMD EPYC, Intel Xeon).", "r²SCAN response to a field in VASP, 4 runs (98 to 103 atoms): 880 to 2,177 s each on 16 vCPUs (AMD EPYC, Intel Xeon).", "r²SCAN+rVV10 force constants in VASP, 4 runs (98 to 103 atoms): 566 to 735 s each on 16 vCPUs (AMD EPYC, Intel Xeon).", "r²SCAN+rVV10 elastic constants in VASP, 6 runs (98 to 103 atoms): 838 to 1,293 s each on 16 vCPUs (AMD EPYC, Intel Xeon).", "HSE06 levels in VASP, 4 runs (98 to 103 atoms): 217 to 267 s each on 16 vCPUs (AMD EPYC, Intel Xeon).", "r²SCAN optical spectrum in VASP, 4 runs (98 to 103 atoms): 422 to 1,523 s each on 16 vCPUs (AMD EPYC, Intel Xeon).", "r²SCAN response to a field in VASP (again, by damped steps, as the Born charges had missed their sum rule), 2 runs (101 to 103 atoms): 2,759 to 3,223 s each on 16 vCPUs (AMD EPYC)."]}